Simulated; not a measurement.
{"formula": "MnNiZn2", "space_group": "I4/mmm", "property": "electric field gradients and quadrupole couplings", "method": {"name": "r²SCAN", "program": "our DFT code", "known_error": "In our tests on 74 crystals, none a known magnet or with a U, 83 quadrupole couplings lay typically 10% from the measured ones, but small ones can be far off, and in four salts with nearly degenerate d orbitals Fe's Mössbauer splittings were mostly 1.6 to 3 times too large."}, "notes": ["The gradients are for atoms at rest. Vzz is the tensor's principal value of largest size. A coupling is the size of eQVzz/h, for the isotope's tabulated quadrupole moment Q (Stone, IAEA, INDC(NDS)-0833, 2021).", "The gradient at Ni is less sure than the known error says. In our repeats of gradients over 0.3 × 10²¹ V/m² that passed our other checks, our DFT code's and VASP's sizes differed by over a quarter at 17 of 48 sites of Ni and 12 of 44 of Ir, against 4% of all others.", "The gradients are those of the magnetic state, whose order, uneven filling of the orbitals or slight distortion can give a site a gradient or an asymmetry that the structure's symmetry forbids. Where it makes a site's atoms differ, the largest is given. An NQR line leaves out the hyperfine field of that order, which would split it.", "The remaining notes are on the crystal's structure and ground state.", "r²SCAN can give a metal moments that are too large, or that the real one lacks, and can choose the wrong order."], "caution": "Some of these results are doubtful; see the notes after them.", "structure": {"cell": {"a": 3.755, "c": 7.237}, "sites": [["Mn", "2a", 0, 0, 0], ["Ni", "2b", 0, 0, 0.5], ["Zn", "4d", 0, 0.5, 0.25]], "relaxed_in": "r²SCAN", "starting_structure": "a calculated one from the Alexandria database"}, "values": {"sites": {"Mn": {"Vzz_1e21_V_per_m2": 5.15, "asymmetry": 0.0, "Vzz_axis": "along c", "isotope": "55Mn", "quadrupole_coupling_size_MHz": 41.1, "highest_NQR_line_MHz": 12.3}, "Ni": {"Vzz_1e21_V_per_m2": 4.29, "asymmetry": 0.0, "isotope": "61Ni", "quadrupole_coupling_size_MHz": 16.8, "highest_NQR_line_MHz": 8.41}, "Zn": {"Vzz_1e21_V_per_m2": -2.37, "asymmetry": 0.0, "isotope": "67Zn", "quadrupole_coupling_size_MHz": 6.99, "highest_NQR_line_MHz": 2.1}}}, "ground_state": {"method": "r²SCAN", "program": "our DFT code", "energy_above_hull_meV_per_atom": 11, "magnetic_order": "ferromagnetic"}, "notes_on_the_results": {"notes": ["By Löwdin's projections, Mn's d orbitals hold 5.75 electrons, and dxy + dx²−y² − (dxz + dyz)/2 − dz² is +0.13, with z along the axis of Vzz. These counts move charge from anions to cations, so they compare only between sites with like neighbours, and to about 0.03 electron. A positive imbalance makes Vzz more positive, but uneven p orbitals, which aren't counted, often outweigh it.", "At Ni and Zn, a coarser mesh of k-points may change the gradient by up to a quarter, or by 0.04 × 10²¹ V/m² where it is small."]}, "run_times": {"this_property": ["Our DFT code, r²SCAN single point with electric field gradients, 2 runs (4 atoms, spin-polarised): 37 s (7,776 k-points) and 51 s (21,296 k-points) on 16 vCPUs (AMD EPYC).", "Our DFT code, r²SCAN single point (4 atoms, 4,800 k-points, spin-polarised): 99 s on 4 vCPUs (Intel Xeon).", "Together these used 30 vCPU-minutes."]}}